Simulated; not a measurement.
{"formula": "MoCo3Ga2", "space_group": "P4/mmm", "property": "magnetic ground state among collinear orders", "method": {"name": "r²SCAN", "program": "dft", "known_error": "On metals of V to Ni other than oxides and halides in our tests, it told rightly whether a magnet has a net moment or is an antiferromagnet in 82 of 96, made strong magnets' net moments 14% too large on average, and gave moments to 13 of 22 that have no magnetic order. Its competing phases and elements may have used any of our builds. Put on one zero, their energies agreed within 0.13 meV per atom in nine of ten, but about one magnetic run in fifty ended in another state."}, "notes": ["The moments are spins alone, and a site's is that within a sphere whose radius is about 0.4 of its atom's shortest bond.", "A label such as Co1 counts that element's sites, in the structure's order.", "r²SCAN puts the magnetic metals Cr, Fe and Co too low in energy beside many of their compounds, so one that has been made can seem unstable, most of all where that element is among its competing phases.", "Plain r²SCAN's moments in the antiferromagnetic metals that we tested were about right where the measured ones are large, but 1 to 2 μB too high where those are about 2 μB or less. Plain r²SCAN also gives moments, small or large, to many metals that have no magnetic order."], "caution": "Some of these results are doubtful; see the notes after them.", "values": {"magnetic_order": "antiferromagnetic", "kind_of_order_is_decided_in_this_method": true, "net_moment_μB_per_formula_unit": 0.0, "site_moments_μB": {"Co1": [0.75, -0.75], "Co2": [1.35, -1.35]}, "list_of_orders": [{"order": "the ground state's order (spins opposed in all of the Co1–Co1 pairs at 2.76 Å, none of the Co1–Co2 pairs at 2.96 Å and all of the Co2–Co2 pairs at 3.49 Å)", "energy_meV_per_magnetic_atom": -61}, {"order": "spins opposed in all of the Co1–Co1 pairs at 2.76 Å, none of the Co1–Co2 pairs at 2.96 Å and none of the Co2–Co2 pairs at 3.49 Å", "energy_meV_per_magnetic_atom": -53}, {"order": "spins opposed in half of the Co1–Co1 pairs at 2.76 Å, none of the Co1–Co2 pairs at 2.96 Å and all of the Co2–Co2 pairs at 3.49 Å (0.5 to 1.1 μB on Co)", "energy_meV_per_magnetic_atom": -44}, {"order": "parallel spins (0.4 μB on Co)", "energy_meV_per_magnetic_atom": 0}]}, "structure": {"cell": {"a": 2.783, "c": 9.476}, "sites": [["Mo", "1a", 0, 0, 0], ["Co", "1d", 0.5, 0.5, 0.5], ["Co", "2h", 0.5, 0.5, 0.1813], ["Ga", "2g", 0, 0, 0.3425]], "relaxed_in": "r²SCAN", "starting_structure": "a calculated one from the Alexandria database"}, "ground_state": {"method": "r²SCAN", "program": "dft", "energy_above_hull_meV_per_atom": 49}, "notes_on_the_results": {"notes": ["By their coarse meshes of k-points, the list's energies can be several meV off.", "Spins are opposed in all of the Co1–Co1 pairs at 2.78 Å and in all of the Co2–Co2 pairs at 2.78 Å.", "This is the lowest state found from 14 collinear starts. The list's distances and energies, per Co, are from rougher runs with fewer k-points, on the structure relaxed from parallel spins. With the two compared states relaxed and with the full k-points, this state lies 75 meV per Co below the state that parallel spins led to. The list leaves out further states, from −22 up."]}}